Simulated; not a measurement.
{"formula": "ZnS2O6·6H2O", "space_group": "P-1", "property": "lattice thermal conductivity", "of": {"temperature_K": 600}, "method": {"name": "the phonons' Boltzmann equation with three-phonon, four-phonon and isotope scattering, and wave-like tunnelling between branches, on forces from r²SCAN+rVV10", "program": "The DFT code, phono3py 4.13 and FourPhonon 1.3, with our own scripts for the force constants", "known_error": "In our tests near 300 K, some in PBEsol, crystals that were too anharmonic for this method or had imaginary modes came out at 0.3 to 4 times the measured value."}, "notes": ["The crystal is taken as perfectly ordered, and any mixing of its elements on one kind of site, as in a solid solution, would usually lower the conductivity, and greatly if their masses differ widely.", "An element's sites are numbered in the order in which the structure lists them.", "Wavevectors q are in the reciprocal axes of the conventional cell.", "The remaining notes are on the crystal's structure and ground state.", "In a crystal of molecules, the gap in r²SCAN+rVV10 was typically 35 to 45% narrower than by G₀W₀ in our tests."], "caution": "Some of these results are doubtful; see the notes after them.", "structure": {"cell": {"a": 6.299, "b": 6.761, "c": 6.663, "alpha": 101.69, "beta": 94.69, "gamma": 95.03}, "sites": [["Zn", "1a", 0, 0, 0], ["H", "2i", 0.075, 0.4121, 0.1732], ["H", "2i", 0.1919, 0.8467, 0.301], ["H", "2i", 0.1709, 0.6652, 0.8417], ["H", "2i", 0.193, 0.0797, 0.3963], ["H", "2i", 0.2977, 0.1402, 0.8044], ["H", "2i", 0.4017, 0.156, 0.0277], ["S", "2i", 0.5057, 0.5461, 0.3547], ["O", "2i", 0.0354, 0.6956, 0.8953], ["O", "2i", 0.123, 0.9679, 0.2899], ["O", "2i", 0.2919, 0.6023, 0.3065], ["O", "2i", 0.3031, 0.0695, 0.9183], ["O", "2i", 0.3248, 0.285, 0.6048], ["O", "2i", 0.4421, 0.6333, 0.7871]], "relaxed_in": "r²SCAN+rVV10", "starting_structure": "a calculated one from the Materials Project"}, "values": {"conductivity_W_per_m_K": null}, "ground_state": {"method": "r²SCAN+rVV10", "program": "dft", "energy_above_hull_meV_per_atom": 34, "magnetic_order": "none"}, "notes_on_the_results": {"notes": ["The conductivity isn't settled, since at 600 K the calculated widths of its phonons are on average 88.2% of their frequencies, counting none as over 100%, and we trust this perturbation theory only up to 8%. Without four-phonon scattering, whose calculated rates are unsure once they are so high, the mean width would be 20.7%. The fitted force constants give no imaginary phonon.", "Much of the heat would pass by tunnelling between modes, which this method overestimates in a crystal of weakly bound layers, chains or molecules. The solution itself came to 4.54 W/(m K), as a mean over directions. That and the figures below may be far off, and count as no values. In our tests, crystals that were too anharmonic mostly came out at 0.4 to 0.9 times their measured conductivities, but CuI at 4 times. The force constants were fitted to the forces in 142 randomly displaced supercells, with Born charges found by perturbation theory with r²SCAN.", "By direction, the solution came to 5.05 W/(m K) along a, 4.73 along b and 3.37 along c, and its principal values are 2.96, 5.03 and 5.64. The lowest lies 23° from c. The lowest isn't settled, since much of it is tunnelling between modes, which this method overestimates across weakly bound layers or chains. The middle principal value, 5.03, may be too high, since 100% of it is tunnelling between modes, which this method overestimates across weakly bound chains or molecules.", "The heat capacity is 2.90 MJ/(m³ K). In displacements as large as classical thermal motion's, the cubic forces are 26% of the harmonic ones. The strongest bonds set that figure, which says little of a loosely held atom. Over all the modes, most of which carry little heat, the phonons' widths are on average 88.2% of their frequencies, and would be 20.7% without four-phonon scattering. Four-phonon collisions make 79% of the scattering of those that carry the heat.", "Half of the heat is carried by phonons below 61 cm⁻¹, and nine tenths below 295, in a spectrum that reaches 3685 and whose widest gap runs from 1656 to 3526. Half is carried by free paths of over 0.11 nm, in modes that hold 1.8% of the heat capacity. Half is carried by phonons that are faster than 1.8 km/s, and half by those that live longer than 0.07 ps. These medians follow whichever modes still carry the heat, so more scattering can raise them.", "By frequency, in steps of 100 cm⁻¹ from zero, the shares of the heat are 66, 14, 10, 4, 0, 0 and 0%, with 5% above 700. By branch, counted from the lowest at each wavevector, the first 6 carry 10, 22, 9, 11, 4 and 4%, and the other 75 together 40%.", "These are the 8 modes with the largest shares of the heat on this mesh of 245 wavevectors, each with its number of equivalent wavevectors, its frequency, speed and lifetime, and their joint share: branch 2 at q = (0, 0, 1/7), ×2, 20 cm⁻¹, 3.4 km/s, 0.82 ps, 6.6%; branch 4 at q = (0, 1/5, 0), ×2, 48 cm⁻¹, 4.6 km/s, 0.18 ps, 4.1%; branch 3 at q = (0, 0, 1/7), ×2, 30 cm⁻¹, 4.6 km/s, 0.15 ps, 2.2%; branch 1 at q = (1/7, 0, 0), ×2, 10 cm⁻¹, 2.7 km/s, 0.34 ps, 1.8%; branch 2 at q = (1/7, 0, −1/7), ×2, 19 cm⁻¹, 2.2 km/s, 0.46 ps, 1.7%; branch 2 at q = (1/7, −1/5, 0), ×2, 26 cm⁻¹, 3.3 km/s, 0.17 ps, 1.6%; branch 2 at q = (1/7, 0, 1/7), ×2, 30 cm⁻¹, 3.1 km/s, 0.24 ps, 1.4%; branch 2 at q = (0, 1/5, 0), ×2, 26 cm⁻¹, 2.9 km/s, 0.17 ps, 1.4%. The modes nearest Γ also stand for the longer waves that the mesh misses, so their shares, and those of the lowest frequencies, depend on the mesh. The four-phonon rates are sampled at random, so the lifetime and share of a mode that is scattered mostly that way can be far off.", "It would be 4% higher without four-phonon scattering, the same with one isotope of each element, and the same by relaxation times, which treat every collision as resisting the flow. Tunnelling between modes gives 99% of it, or 4.5 W/(m K), which is left out of the shares of the heat above. In grains of 100 nm, whose walls scatter every phonon, it is 4.54 W/(m K), or 100% as much. That includes 4.5 W/(m K) of tunnelling, which was calculated again with the walls' scattering added to the modes' widths. Of the heat in those grains, tunnelling aside, half is carried below 61 cm⁻¹ and nine tenths below 295, and the lowest three branches carry 40%. Tunnelling isn't calculated again for the mean values without four-phonon scattering and with one isotope of each element, but is held at 4.5 W/(m K).", "By the fitted force constants, the lowest optical mode at Γ is 46 cm⁻¹, with 83% of its kinetic energy on O (31% on O5 and 28% on O3) and 16% on S; and the lowest mode of the waves that double the cell, at q = (0, 1/2, 0), is 15 cm⁻¹, with 75% of its kinetic energy on O (24% on O3 and 21% on O5) and 14% on S. Under 40 cm⁻¹ the fit can be off by tens of cm⁻¹, and can hide a weak instability. A mode can be low because its atoms are heavy, so these shares needn't show which atom is held most loosely.", "At 600 K its phonons are strongly damped. Heat then also shifts their frequencies, which is left out, and can change the value by a third or more. The widths and the four-phonon share may be too high, and the conductivity too low, since the crystal has stiff bonds, with phonons up to 3685 cm⁻¹, and where such bonds swing, as in a molecular ion, this method can overstate four-phonon scattering. Hydrogen's zero-point motion is large, and its effect on the force constants is left out. In our test, r²SCAN gave LiH 1.5 times its measured conductivity, and NaH 3 times a pressed pellet's.", "In its harmonic spectrum, by frozen waves, a mode at Γ or on the zone's boundary is too soft, beside the calculation's noise, to be sure of its frequency or that it's real."]}, "run_times": {"this_property": ["Drawing of randomly displaced supercells: 7 s on 4 vCPUs (AMD EPYC).", "r²SCAN+rVV10 single point, 146 runs: from 4 s (81 atoms, 4 k-points) to 41 s (135 atoms, 2×2×2 k-mesh) on 16 vCPUs, summing to 30 min.", "r²SCAN DFPT permittivity and Born charges with their ground state (27 atoms, 36 k-points, further k-points of its own for the field's response): 16 s on 16 vCPUs (Intel Xeon).", "phono3py and FourPhonon, phonon Boltzmann transport with three-phonon scattering and randomly sampled four-phonon processes, after a fit of force constants to given forces (27 atoms, 245 three-phonon q-points): 28 min on 16 vCPUs (AMD EPYC).", "Together these used 16 vCPU-hours."]}}